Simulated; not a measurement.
{"formula": "MgZn3Se4", "space_group": "P-43m", "property": "point defect", "of": {"defect": "Li on Zn's site"}, "method": {"name": "HSE06 supercell at one k-point, with the atoms relaxed from where r²SCAN left them after a search in PBEsol, and corrected for its size, with r²SCAN's changes of energy in a larger supercell of 96 atoms", "program": "VASP 6.6.1, with our DFT code for the band gap and the permittivities, and pydefect 0.10.1 for the correction", "known_error": "Only two deep acceptors' levels were checked, which were 0.06 and 0.13 eV deeper than measured; it binds localised holes less deeply than our study in r²SCAN, by up to 2 eV in the widest gaps; those tests had no larger supercell and no relaxation in the hybrid."}, "notes": ["Charges from +1 to −1 were calculated, in a supercell of 48 atoms whose images lie 9.9 Å apart. There, at one mean-value k-point, away from Γ, VASP relaxed nine defect structures with PBEsol, and then, with r²SCAN, the best at each charge that the defect held. A relaxation stops, often at its first step in the second functional, once it is predicted to gain under 4 meV more in the first or 8 meV in the second, and that gain is counted. One that runs out of steps may have up to 50 meV left. The size correction (after Kumagai and Oba) uses a static permittivity of 8.8.", "This Li has no valence electron left to give once the defect's charge is −1, so at +1 the further holes are on the host's atoms, some of which may have formed a new bond. Only the nearest neighbours are listed, so longer bonds may be left out.", "The remaining notes are on the crystal's structure and ground state.", "The gap in r²SCAN is typically 20 to 30% too narrow, by our tests."], "caution": "Some of these results are doubtful; see the notes after them.", "structure": {"cell": {"a": 5.738}, "sites": [["Mg", "1a", 0, 0, 0], ["Zn", "3c", 0, 0.5, 0.5], ["Se", "4e", 0.2562, 0.2562, 0.2562]], "relaxed_in": "r²SCAN", "starting_structure": "an ordered model of a disordered alloy, made by putting other elements into a structure from the Materials Project or the Crystallography Open Database and relaxing it with the learned potential PET-OMat"}, "values": {"host_band_gap_eV": 2.63, "stable_charges": null, "transition_levels": [{"charges": "+1/-1", "above_valence_band_eV": null, "below_conduction_band_eV": null}]}, "ground_state": {"method": "r²SCAN", "program": "our DFT code", "energy_above_hull_meV_per_atom": 14, "magnetic_order": "none"}, "notes_on_the_results": {"notes": ["VASP then relaxed the perfect cell and four of the defect's structures in HSE06, on the same lattice. The perfect cell's atoms moved by up to 0.02 Å, which gained 0.01 eV, and the defect's structures were given the same moves beforehand. The valence-band top is the perfect cell's highest level, moved by r²SCAN's step from its k-point to the true top, and the gap of 2.6 eV is HSE06's by our DFT code.", "With r²SCAN, VASP also relaxed the states that are stable or nearly so in a larger supercell, of 96 atoms whose images lie 14.1 Å apart, and corrected them likewise. That changed their energies by −0.04 eV at +1, −0.06 eV at 0 and −0.01 eV at −1. HSE06 wasn't run in that cell, and its energies at those charges are given the same changes.", "As the Fermi level rises through the gap, the defect's charge seems to go from +1 to −1. (+1/−1) isn't settled: at a charge of 0, the study in r²SCAN, with self-interaction taken out, traps its hole, and the hybrid binds it less than that study does, and by under 0.6 eV if at all, starting from a structure from that study. Whatever that state's energy, the charges +1 and −1 cross 0.22 eV above the valence-band top and 2.41 eV below the conduction-band bottom, so the acceptor level is at least that deep. The charge of +1 may not be stable at all, since the state at a charge of 0 may lie lower.", "Counting from the valence-band top, the study from r²SCAN's energies, in the same gap, has (0/−1) at 0.40 eV. That study's energy at a charge of 0 isn't plain r²SCAN's, whose self-interaction tends to spread a carrier. The trapped hole's energy is taken from its orbital, as calculated in the same structure without that carrier.", "At a charge of −1, it has 4 Se at 2.49 Å, where Zn had 4 Se at 2.47 Å. At a charge of +1, it has 4 Se at 2.37 to 2.52 Å, where Zn had 4 Se at 2.47 Å, and lies 0.5 Å off the site, and 2 Se atoms have moved 0.9 Å off their sites.", "The defect's own relaxation in HSE06 gained 0.02 eV at +1 and 0.01 eV at −1. With self-interaction taken out, the study in r²SCAN traps a hole 0.40 eV from the valence-band top, at a charge of 0. Methods can differ by half an eV or more on such a carrier, even on one structure.", "These further numbers aren't settled. A state at a charge of 0 isn't counted, since a carrier is bound less than in r²SCAN with its self-interaction taken out. If it is counted, then by HSE06's own states, at +1, 0 and −1, the metastable (0/−1) lies 0.08 eV above the valence-band top.", "No starting structure put a second hole into the first one's distortion, so a state with two may lie lower than any here, which would deepen its level or add one.", "HSE06 often makes so wide a gap too narrow, by a few tenths of an eV or, in the widest, by over 2 eV, so levels may lie further from one edge or both than is given, and one just inside the true gap may be missed.", "Another form of this crystal is 2 meV per atom lower, so this one may be unstable to a distortion that this supercell can't hold."]}, "run_times": {"this_property": ["Our DFT code, r²SCAN single point (8 atoms, 54 k-points): 3 s on 4 vCPUs (AMD EPYC 9R45).", "Our DFT code, HSE06 single point (8 atoms, 54 k-points): 18 s on 16 vCPUs (AMD EPYC).", "Our DFT code, r²SCAN single point with band energies (8 atoms, 5×5×5 k-mesh, bands at 4 k-points): 8 s on 4 vCPUs (AMD EPYC).", "Our DFT code, r²SCAN DFPT Γ-point phonons, permittivity and Born charges with their ground state (8 atoms, 5×5×5 k-mesh, further k-points of its own for the field's response): 76 s on 4 vCPUs (Intel Xeon 6975P-C).", "pydefect, finite-size charge corrections, 18 runs: 2 to 3 s each on 4 vCPUs, summing to 41 s.", "Its runs, timed or not, include those on the perfect crystal, and the semilocal search for the defect's structures."]}}